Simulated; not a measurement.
{"formula": "InSe", "space_group": "Pnnm", "property": "electric field gradients and quadrupole couplings", "method": {"name": "r²SCAN+rVV10", "program": "dft", "known_error": "In our tests on 74 crystals, 83 quadrupole couplings of various elements lay typically 10% from the measured ones, and within 25% four times in five, though small ones can be far off."}, "notes": ["The gradients are for atoms at rest. Vzz is the tensor's principal value of largest size. A coupling is the size of eQVzz/h, for the isotope's tabulated quadrupole moment Q (Stone, IAEA, INDC(NDS)-0833, 2021).", "Spin–orbit coupling is left out, which can move the gradients at and beside In. In our tests it moved some heavy elements' by next to nothing, and Bi's in Bi₂Se₃ by over half."], "caution": "Some of these results are doubtful; see the notes after them.", "values": {"sites": {"In": {"Vzz_1e21_V_per_m2": -15.8, "asymmetry": 0.18, "Vzz_axis": "towards a neighbouring In", "isotope": "115In", "quadrupole_coupling_size_MHz": 295, "highest_NQR_line_MHz": 49.0}, "Se": {"Vzz_1e21_V_per_m2": -9.83, "asymmetry": 0.8}}}, "structure": {"cell": {"a": 4.604, "b": 11.074, "c": 4.125}, "sites": [["In", "4g", 0.114, 0.1176, 0], ["Se", "4g", 0.016, 0.6497, 0]], "relaxed_in": "r²SCAN+rVV10", "starting_structure": "a calculated one from the Alexandria database"}, "ground_state": {"method": "r²SCAN+rVV10", "program": "dft", "energy_above_hull_meV_per_atom": 16, "magnetic_order": "none"}, "notes_on_the_results": {"notes": ["By Löwdin's projections, In's p orbital along the axis of Vzz holds 0.68 electrons, and the two across it 0.47 each on average. These counts move charge from anions to cations, so they compare only between sites with like neighbours, and to about 0.03 electron. In our tests such counts followed large changes of a gradient, but not always those of about 10%.", "Where the asymmetry is near 1, Vzz's sign and axis say little.", "The remaining notes are on the crystal's structure and ground state.", "The crystal lies 16 meV per atom above another structure of this formula, one from the Materials Project in space group R3m.", "At its size, the gap in r²SCAN+rVV10 is typically 20 to 40% too narrow, by our tests, and can be under half the real one."]}, "run_times": {"this_property": ["r²SCAN+rVV10 single point with electric field gradients (8 atoms, 192 k-points): 34 s on 4 vCPUs (Intel Xeon).", "r²SCAN+rVV10 single point (8 atoms, 192 k-points): 32 s on 4 vCPUs (AMD EPYC).", "Together these used 4.4 vCPU-minutes."]}}